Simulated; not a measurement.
{"formula": "MnSc2TiO6", "space_group": "P2_1/c", "property": "orbital make-up of the electronic states", "method": {"name": "r²SCAN+U (U = 1.7 eV on Mn and 1.4 eV on Ti), with Löwdin's projections of the states", "program": "our DFT code", "known_error": "In our tests on eleven compounds of Cr to Ni, VASP's U, which acts on other orbitals than our DFT code's, gave the d states 1 to 9 points more of the valence edge, in one made the lowest empty state another band's, and moved the d states' centre up by up to 0.4 eV and the anion's p down by up to 0.6 in the five where those were compared, while another choice of orbitals often changes a share by 10 to 60% of itself."}, "notes": ["Our DFT code projects the states on free atoms' orbitals, made orthogonal by Löwdin's method, and our own script averages over energy, so counts and shares are approximate.", "A shell's centre is the mean energy of the middle 80% of its filled states, over all its element's atoms, and its marks are the means around their 10% and 90% points. Its count includes its share of the bonds, so a formally empty shell has one too.", "What a shell has below the lowest energy that is counted, as in the 2s bands of N, O and F, is left out, so its count can be short.", "Energies are from the valence-band top, and states are counted down to −12 eV. A shell may have gaps between its marks, so its centre is a mean and needn't be a level. Weight in a distant band can pull a mark far out, and the centre too.", "The U lowers the filled states of the shell that it acts on and raises the empty ones, so these figures depend on its size.", "The shares of the highest filled and the lowest empty state are means over any states that are degenerate with them. Those within 0.3 eV can differ, since a flatter band nearby can outweigh that state.", "The rest of the states lies in shells that aren't named, such as most elements' outer s, or in no orbital, as between the atoms. Most metals' empty p shells aren't projected on, so their neighbours' counts and shares take in part of that weight.", "The d shell of Sc is wide enough to take in part of the neighbours' states, so its weight in the filled states can be too high.", "The remaining notes are on the crystal's structure and ground state.", "In our tests on oxides of divalent Mn or Ni, the gap in r²SCAN with a U was mostly too narrow, by up to 1.8 eV.", "r²SCAN+U can choose the wrong magnetic order, or give one to a crystal that really has none."], "structure": {"cell": {"a": 5.129, "b": 5.426, "c": 9.223, "beta": 122.31}, "sites": [["Mn", "2a", 0, 0, 0], ["Sc", "4e", 0.2103, 0.0557, 0.7287], ["Ti", "2d", 0.5, 0, 0.5], ["O", "4e", 0.1364, 0.1745, 0.4507], ["O", "4e", 0.2236, 0.7068, 0.3977], ["O", "4e", 0.4213, 0.0921, 0.2724]], "relaxed_in": "r²SCAN+U (U = 1.7 eV on Mn and 1.4 eV on Ti)", "starting_structure": "a calculated one from the Open Quantum Materials Database"}, "values": {"filled_shells": {"Mn 3d": {"electrons_per_atom": 5.2, "centre_eV": -2.83, "lower_mark_eV": -5.5, "upper_mark_eV": -0.5}, "Sc 3d": {"electrons_per_atom": 1.2, "centre_eV": -4.34, "lower_mark_eV": -5.9, "upper_mark_eV": -2.6}, "Ti 3d": {"electrons_per_atom": 1.9, "centre_eV": -4.81, "lower_mark_eV": -6.1, "upper_mark_eV": -2.4}, "O 2p": {"electrons_per_atom": 5.0, "centre_eV": -3.97, "lower_mark_eV": -5.8, "upper_mark_eV": -2.3}}, "shares_within_0.3_eV_of_the_valence_band_top_percent": {"Mn 3d": 51, "O 2p": 35, "Ti 3d": 6, "Sc 3d": 3, "the rest": 5}, "shares_within_0.3_eV_of_the_conduction_band_bottom_percent": {"Ti 3d": 73, "Sc 3d": 12, "O 2p": 10, "Mn 3d": 2, "the rest": 3}, "shares_of_the_highest_filled_state_percent": {"Mn 3d": 50, "O 2p": 38, "Ti 3d": 5, "Sc 3d": 2, "the rest": 5}, "shares_of_the_lowest_empty_state_percent": {"Ti 3d": 71, "Sc 3d": 20, "O 2p": 8, "the rest": 2}}, "ground_state": {"method": "r²SCAN+U", "program": "our DFT code", "energy_above_hull_meV_per_atom": 74, "magnetic_order": "antiferromagnetic"}, "run_times": {"this_property": ["Our DFT code, r²SCAN+U single point with density of states (40 atoms, 45 k-points, 490-point k-mesh for the density of states, spin-polarised): 3.7 min on 16 vCPUs (Intel Xeon)."]}}